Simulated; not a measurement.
{"formula": "Pd12Pt3Ag", "space_group": "P4/mmm", "property": "relaxed structure and formation energy", "method": {"name": "r²SCAN", "program": "dft", "known_error": "On alloys and other crystals with few anions or none in our tests, it missed measured formation enthalpies by 0.05 eV per atom and volumes by 1.5% on average. Its competing phases and elements may have used any of our builds. Put on one zero, their energies agreed within 0.13 meV per atom in nine of ten, but about one magnetic run in fifty ended in another state."}, "notes": ["A learned potential took the relaxation's first steps, and DFT finished it. No distortion of lower symmetry was looked for, except any that an order of spins or orbitals brings, so the crystal may be unstable against one.", "The values with spin–orbit coupling rest on a further run, with no atom moved and the spins started along c. All the others leave it out.", "The hull is built from a list of measured and predicted phases of these elements, in the same method. Most of those were relaxed by a learned potential and then loosely by DFT, which in a few left the potential's cell as it was.", "In our tests the cohesive energies of 22 transition metals missed by 0.4 eV per atom on average, and a compound carries its elements' errors in proportion.", "The states at the Fermi level are averaged over about 0.1 eV.", "A label such as Pd1 counts that element's sites, in the structure's order.", "The formation energy is relative to fcc Pd (ferromagnetic in r²SCAN, unlike the real metal; the moments lower that metal by about 10 meV per Pd atom), fcc Pt and fcc Ag.", "Our list of phases has no other structure of this formula, so none was compared.", "The magnetic orders were compared without spin–orbit coupling, which is strong on Pt, and can change which is lowest."], "caution": "Some of these results are doubtful; see the notes after them.", "structure": {"cell": {"a": 3.923, "c": 15.728}, "sites": [["Pd", "1a", 0, 0, 0], ["Pd", "1b", 0, 0, 0.5], ["Pd", "2g", 0, 0, 0.2488], ["Pd", "4i", 0, 0.5, 0.1245], ["Pd", "4i", 0, 0.5, 0.3725], ["Pt", "1c", 0.5, 0.5, 0], ["Pt", "2h", 0.5, 0.5, 0.2478], ["Ag", "1d", 0.5, 0.5, 0.5]], "relaxed_in": "r²SCAN", "before_relaxation": {"source": "a calculated one from the Alexandria database", "space_group": "P4/mmm", "cell": {"a": 3.964, "c": 15.836}, "sites": [["Pd", "1a", 0, 0, 0], ["Pd", "1b", 0, 0, 0.5], ["Pd", "2g", 0, 0, 0.2488], ["Pd", "4i", 0, 0.5, 0.124], ["Pd", "4i", 0, 0.5, 0.3722], ["Pt", "1c", 0.5, 0.5, 0], ["Pt", "2h", 0.5, 0.5, 0.2472], ["Ag", "1d", 0.5, 0.5, 0.5]]}}, "values": {"formation_energy_eV_per_atom": -0.018, "energy_above_hull_meV_per_atom": 13, "cohesive_energy_eV_per_atom": 4.34, "band_gap_eV": 0.0, "states_at_fermi_level_per_eV_per_atom": 1.31, "unenhanced_sommerfeld_coefficient_mJ_per_K2_per_mol_of_atoms": 3.09, "density_g_per_cm3": 13.51, "volume_Å3_per_atom": 15.13, "magnetic_order": "ferromagnetic", "kind_of_order_is_decided_in_this_method": false, "net_moment_μB_per_formula_unit": 5.39, "formation_energy_with_spin_orbit_eV_per_atom": -0.023, "band_gap_with_spin_orbit_eV": 0.0, "states_at_fermi_level_with_spin_orbit_per_eV_per_atom": 1.4, "dimensions_of_bonding": 3, "is_polar": false, "nearest_neighbours_Å": {"Pd–Pd": 2.76, "Pd–Pt": 2.76, "Pd–Ag": 2.77}, "neighbours": {"Pd1, Pd3 and Pd4": "8 Pd at 2.76 to 2.77 Å and 4 Pt at 2.76 to 2.77 Å [cuboctahedron]", "Pd2": "4 Ag at 2.77 Å and 8 Pd at 2.81 Å [cuboctahedron]", "Pd5": "8 Pd (2 at 2.76, 4 at 2.77 and 2 at 2.81 Å), 2 Pt at 2.77 Å and 2 Ag at 2.81 Å [cuboctahedron]", "Pt1 and Pt2": "12 Pd at 2.76 to 2.77 Å [cuboctahedron]", "Ag": "12 Pd (4 at 2.77 and 8 at 2.81 Å) [cuboctahedron]"}, "shortest_distances_of_other_pairs_Å": {"Pt–Pt": 3.9, "Ag–Ag": 3.92, "Pt–Ag": 3.97}, "lowest_mixture_of_other_formulas": [{"formula": "Pd3Pt", "space_group": "Cmmm", "share_of_atoms": 0.5, "formation_energy_eV_per_atom": -0.026, "structure_is_by_analogy": true}, {"formula": "Pd6PtAg", "space_group": "Fm-3m", "share_of_atoms": 0.5, "formation_energy_eV_per_atom": -0.036, "structure_is_by_analogy": true}], "energy_above_that_mixture_meV_per_atom": 13}, "notes_on_the_results": {"notes": ["The magnetic order is undecided, since the lowest states are too close to rank with confidence. DFT often gives a metal weak moments that the real one lacks, so this one's may not be real.", "Spin–orbit coupling takes its largest spin moment from 0.44 to 0.30 μB."]}, "run_times": {"relaxation_and_ground_state": ["The learned potential PET-MAD, first guess at the structure, which DFT may not use (16 atoms): 13 s on 4 vCPUs (AMD EPYC).", "r²SCAN single point, 29 runs (16 atoms): from 31 s (196 k-points, light settings) to 2.6 min (196 k-points, spin-polarised, light settings) on 4 vCPUs (Intel Xeon), summing to 39 min.", "r²SCAN single point, 6 runs: from 13 s (16 atoms, 196 k-points, spin-polarised, light settings) to 1.9 min (32 atoms, 576 k-points, spin-polarised) on 16 vCPUs, summing to 4.8 min.", "r²SCAN relaxation, 5 runs: from 18 s (16 atoms, 196 k-points, spin-polarised, 4 steps) to 3.8 min (32 atoms, 576 k-points, spin-polarised, 4 steps) on 16 vCPUs, summing to 7.4 min.", "r²SCAN single point, 21 runs (32 atoms, 100 k-points, spin-polarised, light settings): 84 s to 6.2 min each on 16 vCPUs, summing to 64 min.", "r²SCAN single point with band energies (16 atoms, 1,152 k-points, bands at 111 k-points, spin-polarised): 66 s on 16 vCPUs (AMD EPYC).", "r²SCAN single point with density of states (16 atoms, 98 k-points, 784-point k-mesh for the density of states, spin-polarised): 21 s on 16 vCPUs (AMD EPYC).", "r²SCAN+SOC single point with density of states (16 atoms, 98 k-points, 784-point k-mesh for the density of states): 87 s on 16 vCPUs (Intel Xeon).", "Together these used 24 vCPU-hours."]}}